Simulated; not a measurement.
{"formula": "C17H20O", "space_group": "Cc", "property": "band gap under pressure", "method": {"name": "r²SCAN+rVV10, from cells of slightly less and more volume with the shape and atoms relaxed, at 0 K", "program": "dft", "known_error": "In our tests of r²SCAN on nine mostly stiff crystals without moments, the gap's dE/d ln V was on average 1.0 eV from the measured one and its dE/dP 7 meV per GPa, though a soft crystal's error per GPa can be many times that."}, "notes": ["Its molecules, chains or layers are only weakly bound to one another, so the modulus, and any slope per GPa, is rough.", "The remaining notes are on the crystal's structure and ground state.", "In a crystal of molecules, the gap in r²SCAN+rVV10 was typically 35 to 45% narrower than by G₀W₀ in our tests."], "caution": "Some of these results are doubtful; see the notes after them.", "structure": {"cell": {"a": 16.682, "b": 10.108, "c": 7.537, "beta": 92.32}, "sites": [["C", "4a", 0, 0.02, 0], ["C", "4a", 0.0147, 0.2752, 0.862], ["C", "4a", 0.0242, 0.3932, 0.7431], ["C", "4a", 0.0686, 0.2165, 0.1767], ["C", "4a", 0.0733, 0.0959, 0.0616], ["C", "4a", 0.0845, 0.2298, 0.9783], ["C", "4a", 0.1332, 0.2412, 0.3179], ["C", "4a", 0.1657, 0.2724, 0.925], ["C", "4a", 0.1939, 0.3983, 0.9715], ["C", "4a", 0.2135, 0.1917, 0.8224], ["C", "4a", 0.2671, 0.4435, 0.915], ["C", "4a", 0.2869, 0.2369, 0.7648], ["C", "4a", 0.3137, 0.3631, 0.8104], ["C", "4a", 0.3667, 0.2413, 0.2805], ["C", "4a", 0.3729, 0.1006, 0.21], ["C", "4a", 0.4434, 0.2857, 0.3705], ["C", "4a", 0.4516, 0.0828, 0.1172], ["H", "4a", 0.0119, 0.0305, 0.3751], ["H", "4a", 0.0086, 0.2472, 0.2097], ["H", "4a", 0.0363, 0.4819, 0.8241], ["H", "4a", 0.0779, 0.3799, 0.6659], ["H", "4a", 0.1178, 0.195, 0.4434], ["H", "4a", 0.1271, 0.0359, 0.0807], ["H", "4a", 0.1423, 0.3468, 0.3432], ["H", "4a", 0.1579, 0.4609, 0.0542], ["H", "4a", 0.1906, 0.2006, 0.2794], ["H", "4a", 0.1928, 0.0927, 0.7879], ["H", "4a", 0.2887, 0.4596, 0.4543], ["H", "4a", 0.3233, 0.1734, 0.6845], ["H", "4a", 0.3194, 0.249, 0.3765], ["H", "4a", 0.3218, 0.0796, 0.1187], ["H", "4a", 0.3496, 0.3101, 0.173], ["H", "4a", 0.3704, 0.3988, 0.7642], ["H", "4a", 0.3703, 0.0303, 0.3201], ["H", "4a", 0.4556, -0.0166, 0.0611], ["H", "4a", 0.4529, 0.1528, 0.0058], ["H", "4a", 0.4824, 0.4457, 0.0964], ["O", "4a", 0.4316, 0.3963, 0.4725]], "relaxed_in": "r²SCAN+rVV10", "starting_structure": "a measured one from the Crystallography Open Database"}, "values": {"gap_slope_with_pressure_meV_per_GPa": -65.3, "gap_slope_with_log_volume_eV": 0.7, "least_direct_gap_slope_with_log_volume_eV": 0.58, "hydrostatic_bulk_modulus_GPa": 10.7}, "ground_state": {"method": "r²SCAN+rVV10", "program": "dft", "energy_above_hull_meV_per_atom": 155, "band_gap_eV": 3.59, "magnetic_order": "none"}, "notes_on_the_results": {"notes": ["With 2% less and more volume (steps of 0.02 in ln V), and the shape and atoms relaxed, the pressure changes by +0.23 and −0.19 GPa, which is a bulk modulus of 10.7 GPa. Each 1% of volume changes a by 0.19%, b by 0.32% and c by 0.49%, and the angles too.", "The r²SCAN+rVV10 gap changes by −14 meV when squeezed and by +14 meV when stretched, so dE/d ln V is 0.70 eV and dE/dP is −65.3 meV per GPa.", "The least direct gap changes by −12 meV when squeezed and by +11 meV when stretched, so its dE/d ln V is 0.58 eV and its dE/dP is −54.0 meV per GPa.", "A slope of under 1 eV in the volume is within the method's error, so even its sign is unsure."]}, "run_times": {"this_property": ["r²SCAN+rVV10 relaxation in a fixed cell, 9 runs (76 atoms, 72 k-points): from 57 s (2 steps) to 4.6 min (9 steps) on 16 vCPUs (Intel Xeon), summing to 24 min.", "r²SCAN+rVV10 single point with band energies, 3 runs (76 atoms, 18 k-points, bands at 39 k-points): 36 to 47 s each on 16 vCPUs (Intel Xeon), summing to 2.1 min.", "Together these used 6.9 vCPU-hours."]}}